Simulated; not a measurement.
{"formula": "Ta2RhPt", "space_group": "P4/mmm", "property": "electric field gradients and quadrupole couplings", "method": {"name": "r²SCAN", "program": "dft", "known_error": "These runs use's own PAW data, which differ from the ground state's."}, "notes": ["The gradients are for atoms at rest. Vzz is the tensor's principal value of largest size. A coupling is the size of eQVzz/h, for the isotope's tabulated quadrupole moment Q (Stone, IAEA, INDC(NDS)-0833, 2021).", "Spin–orbit coupling is left out, which can move the gradients at and beside Ta and Pt. In our tests it moved some heavy elements' by next to nothing, and Bi's in Bi₂Se₃ by over half.", "We haven't compared a gradient at Pt with measurement, so the known error doesn't cover it."], "caution": "Some of these results are doubtful; see the notes after them.", "values": {"sites": {"Ta": {"Vzz_1e21_V_per_m2": -2.35, "asymmetry": 0.23, "isotope": "181Ta", "quadrupole_coupling_size_MHz": 180, "highest_NQR_line_MHz": 38.4}, "Rh": {"Vzz_1e21_V_per_m2": -2.71, "asymmetry": 0.0}, "Pt": {"Vzz_1e21_V_per_m2": -9.15, "asymmetry": 0.0, "Vzz_axis": "along c"}}}, "structure": {"cell": {"a": 3.99, "c": 3.982}, "sites": [["Ta", "2e", 0, 0.5, 0.5], ["Rh", "1a", 0, 0, 0], ["Pt", "1c", 0.5, 0.5, 0]], "relaxed_in": "r²SCAN", "starting_structure": "a calculated one from the Alexandria database"}, "ground_state": {"method": "r²SCAN", "program": "dft", "energy_above_hull_meV_per_atom": 0, "magnetic_order": "none"}, "notes_on_the_results": {"notes": ["By Löwdin's projections in the DFT code, Pt's d orbitals hold 8.79 electrons, and dxy + dx²−y² − (dxz + dyz)/2 − dz² is +0.04, with z along the axis of Vzz. These counts move charge from anions to cations, so they compare only between sites with like neighbours, and to about 0.03 electron. A positive imbalance makes Vzz more positive, but uneven p orbitals, which aren't counted, often outweigh it.", "The gradient at Pt is what is left of large parts that cancel.", "At Ta and Rh, a coarser mesh of k-points may change the gradient by up to a quarter, or by 0.04 × 10²¹ V/m² where it is small."]}, "run_times": {"this_property": ["r²SCAN single point with electric field gradients (4 atoms, 15,876 k-points): 5.8 min on 4 vCPUs (Intel Xeon).", "r²SCAN single point with electric field gradients on a coarser k-mesh as a check (4 atoms, 6,300 k-points): 2.3 min on 4 vCPUs (Intel Xeon).", "r²SCAN single point (4 atoms, 3,168 k-points): 20 s on 4 vCPUs (AMD EPYC).", "Together these used 34 vCPU-minutes."]}}